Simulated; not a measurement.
{"formula": "ScPd6Al", "space_group": "P4/mmm", "property": "optical response and colour of a metal", "method": {"name": "r²SCAN", "program": "dft", "known_error": "In our tests on 21 metals, its reflectance near 633 nm missed the measured one by 4 percentage points in the median, but by 19 to 28 in copper, TiN and AuAl₂, and in an earlier test by 38 in VN."}, "notes": ["The spectrum is that of independent particles, without local fields or spin–orbit coupling. The free electrons' damping isn't calculated, but taken as 0.1 eV. The transitions between bands are smeared by 0.1 eV, and their lifetimes, which would smooth peaks and dips, are left out.", "A reflectance is a flat surface's at normal incidence, and the colour is that of its mirror reflection in daylight. They and ε are means over polarisations. The film is free-standing and has that mean ε, and the sunlight is AM1.5G. The sphere is far smaller than the wavelength, and a value for a range is a mean over photon energy. The dip is the lowest clear local minimum from 390 to 750 nm, and its place is only rough.", "The lowest plasmon is taken as the first energy at which ε₁ rises through zero with an ε₂ under 2, or under 5 if that zero is sharp."], "structure": {"cell": {"a": 3.935, "c": 7.798}, "sites": [["Sc", "1a", 0, 0, 0], ["Pd", "1c", 0.5, 0.5, 0], ["Pd", "1d", 0.5, 0.5, 0.5], ["Pd", "4i", 0, 0.5, 0.2591], ["Al", "1b", 0, 0, 0.5]], "relaxed_in": "r²SCAN", "starting_structure": "a calculated one from the Alexandria database"}, "values": {"unscreened_plasma_energy_of_free_electrons_eV": 4.24, "polarisation_of_plasmon_and_onset": "none, as they are those of the mean ε", "lowest_plasmon_eV": null, "interband_onset_eV": null, "reflectance_percent": {"450 nm": 63, "550 nm": 60, "633 nm": 56, "650 nm": 55}, "permittivity_at_633_nm": {"ε1": 7.8, "ε2": 29}, "dip_in_reflectance": {"wavelength_nm": 740, "reflectance_percent": 52}, "interband_ε2": {"0.5 eV": 48, "0.75 eV": 40, "1 eV": 26, "1.25 eV": 28, "1.5 eV": 24, "2 eV": 29, "3 eV": 14, "5 eV": 6.6}, "colour_CIELAB": {"L*": 82, "a*": -3, "b*": -3, "C*": 4}, "sunlight_absorbed_by_an_opaque_piece_percent": 41, "daylight_through_a_10_nm_film_percent": 14, "width_of_hyperbolic_range_eV": 0.0, "absorption_of_a_small_sphere_in_water_um2_per_um3": {"400 to 700 nm": 11, "700 to 1350 nm": 5.0}, "mean_interband_ε2_from_800_to_2500_nm": 32}, "ground_state": {"method": "r²SCAN", "program": "dft", "energy_above_hull_meV_per_atom": 21, "magnetic_order": "none"}, "notes_on_the_results": {"notes": ["The free electrons' plasma energy is 4.24 eV (4.3 across c and 4.2 along c). The mean ε₁ first rises through zero at 1.02 eV, but with an ε₂ of 27 that is too damped to count as a plasmon. The mean ε has no plasmon up to 24 eV.", "Up to 8 eV, the mean ε₂ of the transitions between bands has a local peak of 31 at 2.2 eV. It is already over 1 at 0.3 eV, the lowest energy that is looked at, so no onset is given.", "The absorption of a small sphere of it in water has no strong, clear peak between 0.5 and 5 eV, but rises to 80 μm² per μm³ by 5 eV. The sphere's plasmon needs ε₁ near −3.5 and a small ε₂.", "From 0.94 eV to 1.07 eV, ε₁ is negative for one polarisation and positive for another, and that is the widest of several such stretches. But to count as hyperbolic it has to be larger in size than ε₂ in both, and no such range is 0.05 eV wide. Within that stretch it comes nearest at 0.99 eV, where ε is −4.9 + 28i across c and 4.3 + 26i along c."]}, "run_times": {"this_property": ["r²SCAN single point with independent-particle optics (8 atoms, 486 k-points, 135 bands, k·p interpolation between the k-points): 2.2 min on 4 vCPUs (AMD EPYC)."]}}